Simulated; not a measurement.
{"material": "monolayer MoSi₂N₄ on Sb(01-12)", "family": "contacts to monolayer semiconductors", "design": {"channel": "MoSi2N4", "contact": "Sb", "face": "(01-12)"}, "system": "monolayer MoSi₂N₄ on Sb(01-12)", "channel": "MoSi₂N₄", "contact": "Sb", "contact_structure": "arsenic type", "contact_face": "(01-12)", "method": "One unstrained sheet on a slab of the contact, relaxed in r²SCAN+rVV10 by our DFT code, with 0.1 eV of Gaussian smearing, from a structure that the learned potential PET-MAD had chosen and relaxed. The free sheet's HSE06 band edges, with spin–orbit shifts from r²SCAN in VASP, are placed by the electrostatic potential at the sheet's innermost atoms. The values are the cells' weighted mean.", "check_against_measurements": {"summary": "Against published spectra of 18 monolayers on clean conductors (such as those of Bruix et al.), hole barriers were 0.20 eV off (root mean square, and 0.64 at worst), and the change from one channel to another 0.13 eV off, while three monolayer transistors' electron barriers (Xing et al. and Liu et al.) were 0.16 to 0.63 eV under the calculated ones. The change from one contact to another is much less sure: in those spectra it was 0.23 eV off, no better than predicting no change (0.20), and in devices, mostly of thicker flakes that were calculated as one sheet, it was 0.34 eV off against 0.42, a gain that rests on one laboratory's series, with only 5 of 14 large calculated changes measured at half their size or more. One more measured contact gave no result, as its relaxation didn't settle. A later comparison, with one spectrum each of MoSSe, WSSe, PtTe₂, phosphorene, arsenene and PbI₂ (such as that of Sakano et al.), was worse: their hole barriers were 0.38 eV off (0.73 for phosphorene), and a change of channel 0.41 eV, against 0.73 for predicting none. Beyond those, only the dichalcogenides of Mo and W, PtSe₂, InSe and GaSe were compared. The other properties, the metallic compounds and most of the other contacts weren't.", "properties": {"electron barrier": {"bar": "missed, with an error of 0.23 eV in a change of contact in spectra, against 0.20 for predicting no change, though it met the bar in devices and, over all the spectra, for a change of channel", "least_change_taken_as_resolved": "0.45 eV"}, "hole barrier": {"bar": "missed, with an error of 0.23 eV in a change of contact in spectra, against 0.20 for predicting no change, though it met the bar in devices and, over all the spectra, for a change of channel", "least_change_taken_as_resolved": "0.45 eV"}}, "failed": {"a barrier's change between two contacts, against spectra": "an error in a change of 0.23 eV, against a bar of 0.40 and 0.20 for predicting no change, though it beat that against devices"}}, "limits": "This is an ideal, clean and static contact to an undoped sheet, unlike a metal that is evaporated straight onto one. The free sheet's edges are moved rigidly, which leaves out the contact's screening of the gap and the mixing of their states. Barriers read from transistors can be far lower. Only pure Fe, Co and Ni have spin, and no charge density wave is looked for, though a contact's free top layer can relax into one. The sheet can shift one thin slab's work function by up to about 0.3 eV.", "definitions": "The electron barrier is the sheet's conduction edge less the Fermi level, and the hole barrier the Fermi level less its valence edge. The spacing is between the two facing planes of atoms. The work of separation parts the two without letting either relax.", "free_sheet": {"structure": "MoSi₂N₄ type (α₁)", "lattice_A": [2.889, 2.889], "ionisation_energy_eV": 5.873, "electron_affinity_eV": 3.496}, "values": {"electron_barrier_eV": 0.485, "hole_barrier_eV": 1.892, "work_function_of_slab_underside_eV": 4.243, "vacuum_level_change_on_adding_sheet_eV": -0.274, "rigid_work_of_separation_J_per_m2": 0.311, "spacing_between_outer_planes_A": 3.538}, "cells": [{"contact_thickness": "8 planes", "contact_strains": [0.0168, -0.033], "area_A2": 115.67, "weight": 0.5, "values": {"electron_barrier_eV": 0.465, "hole_barrier_eV": 1.912, "work_function_of_slab_underside_eV": 4.217, "vacuum_level_change_on_adding_sheet_eV": -0.271, "rigid_work_of_separation_J_per_m2": 0.31, "spacing_between_outer_planes_A": 3.543}, "largest_force_eV_per_A": 0.031, "structure_from_learned_potential": {"cell_A": [[-8.668, 5.004, 0.0], [-10.113, -7.507, 0.0], [0.0, 0.0, 33.573]], "symbols": ["Mo", "N", "Si", "N", "N", "Si", "N", "Mo", "N", "Si", "N", "N", "Si", "N", "Mo", "N", "Si", "N", "N", "Si", "N", "Mo", "N", "Si", "N", "N", "Si", "N", "Mo", "N", "Si", "N", "N", "Si", "N", "Mo", "N", "Si", "N", "N", "Si", "N", "Mo", "N", "Si", "N", "N", "Si", "N", "Mo", "N", "Si", "N", "N", "Si", "N", "Mo", "N", "Si", "N", "N", "Si", "N", "Mo", "N", "Si", "N", "N", "Si", "N", "Mo", "N", "Si", "N", "N", "Si", "N", "Mo", "N", "Si", "N", "N", "Si", "N", "Mo", "N", "Si", "N", "N", "Si", "N", "Mo", "N", "Si", "N", "N", "Si", "N", "Mo", "N", "Si", "N", "N", "Si", "N", "Mo", "N", "Si", "N", "N", "Si", "N", "Sb", "Sb", "Sb", "Sb", "Sb", "Sb", "Sb", "Sb", "Sb", "Sb", "Sb", "Sb", "Sb", "Sb", "Sb", "Sb", "Sb", "Sb", "Sb", "Sb", "Sb", "Sb", "Sb", "Sb", "Sb", "Sb", "Sb", "Sb", "Sb", "Sb", "Sb", "Sb", "Sb", "Sb", "Sb", "Sb", "Sb", "Sb", "Sb", "Sb", "Sb", "Sb", "Sb", "Sb", "Sb", "Sb", "Sb", "Sb"], "positions_A": [[-34.449, -4.87, 23.072], [-34.45, -3.202, 24.332], [-34.449, -3.203, 26.067], [-33.004, -4.036, 26.572], [-34.45, -3.201, 21.808], [-34.448, -3.2, 20.079], [-33.002, -4.033, 19.573], [-30.115, -7.373, 23.074], [-30.116, -5.704, 24.333], [-30.116, -5.705, 26.068], [-28.67, -6.538, 26.573], [-30.115, -5.704, 21.811], [-30.112, -5.704, 20.084], [-28.668, -6.54, 19.578], [-31.56, -4.87, 23.072], [-31.561, -3.201, 24.333], [-31.56, -3.203, 26.068], [-30.115, -4.036, 26.573], [-31.56, -3.2, 21.81], [-31.557, -3.201, 20.081], [-30.112, -4.036, 19.578], [-33.004, -2.368, 23.071], [-33.005, -0.699, 24.332], [-33.005, -0.7, 26.067], [-31.56, -1.534, 26.572], [-33.005, -0.698, 21.807], [-33.004, -0.699, 20.076], [-31.557, -1.532, 19.574], [-27.225, -7.373, 23.073], [-27.226, -5.704, 24.333], [-27.226, -5.705, 26.068], [-25.781, -6.538, 26.572], [-27.227, -5.702, 21.811], [-27.224, -5.704, 20.084], [-25.782, -6.536, 19.575], [-28.67, -4.871, 23.074], [-28.672, -3.202, 24.333], [-28.671, -3.203, 26.068], [-27.226, -4.036, 26.573], [-28.671, -3.201, 21.812], [-28.67, -3.201, 20.086], [-27.227, -4.036, 19.574], [-30.116, -2.368, 23.073], [-30.117, -0.699, 24.333], [-30.116, -0.7, 26.068], [-28.671, -1.534, 26.573], [-30.116, -0.699, 21.812], [-30.114, -0.698, 20.085], [-28.67, -1.533, 19.578], [-25.781, -4.87, 23.071], [-25.782, -3.202, 24.332], [-25.782, -3.203, 26.067], [-24.337, -4.036, 26.572], [-25.782, -3.201, 21.807], [-25.779, -3.202, 20.077], [-24.334, -4.035, 19.571], [-27.225, -2.369, 23.073], [-27.226, -0.7, 24.333], [-27.226, -0.7, 26.068], [-25.781, -1.534, 26.572], [-27.226, -0.699, 21.81], [-27.224, -0.7, 20.082], [-25.781, -1.534, 19.57], [-28.67, 0.134, 23.073], [-28.672, 1.803, 24.333], [-28.671, 1.802, 26.068], [-27.226, 0.968, 26.573], [-28.671, 1.802, 21.811], [-28.668, 1.804, 20.083], [-27.224, 0.968, 19.575], [-22.893, -4.87, 23.072], [-22.893, -3.202, 24.332], [-22.893, -3.203, 26.067], [-21.448, -4.036, 26.573], [-22.893, -3.2, 21.809], [-22.892, -3.201, 20.081], [-21.446, -4.034, 19.577], [-24.337, -2.368, 23.071], [-24.338, -0.699, 24.332], [-24.337, -0.701, 26.067], [-22.892, -1.534, 26.572], [-24.338, -0.7, 21.807], [-24.336, -0.699, 20.078], [-22.889, -1.532, 19.574], [-25.781, 0.133, 23.072], [-25.782, 1.802, 24.333], [-25.782, 1.802, 26.068], [-24.337, 0.968, 26.572], [-25.782, 1.804, 21.81], [-25.779, 1.801, 20.083], [-24.335, 0.969, 19.576], [-21.448, -2.368, 23.072], [-21.449, -0.699, 24.333], [-21.448, -0.7, 26.068], [-20.003, -1.534, 26.573], [-21.448, -0.698, 21.81], [-21.444, -0.698, 20.081], [-20.0, -1.532, 19.58], [-22.892, 0.134, 23.071], [-22.893, 1.803, 24.332], [-22.892, 1.802, 26.067], [-21.448, 0.968, 26.573], [-22.892, 1.804, 21.808], [-22.891, 1.805, 20.079], [-21.445, 0.972, 19.574], [-18.558, -2.369, 23.074], [-18.559, -0.7, 24.334], [-18.559, -0.7, 26.068], [-17.113, -1.534, 26.573], [-18.558, -0.699, 21.813], [-18.556, -0.701, 20.086], [-17.113, -1.535, 19.575], [-9.342, 0.864, 16.156], [-4.759, 0.448, 16.158], [-0.189, 0.03, 16.155], [-14.389, -2.888, 16.153], [-9.827, -3.304, 16.162], [-5.244, -3.716, 16.156], [-8.102, -5.604, 16.154], [-12.193, -1.011, 16.149], [-7.622, -1.433, 16.155], [-3.037, -1.855, 16.152], [-7.137, 2.737, 16.156], [-12.673, -5.188, 16.148], [-6.822, 2.729, 13.286], [-12.36, -5.195, 13.286], [-7.785, -5.612, 13.286], [-11.878, -1.024, 13.286], [-7.304, -1.441, 13.286], [-2.729, -1.858, 13.286], [-5.576, -3.706, 13.285], [-9.67, 0.882, 13.285], [-5.095, 0.464, 13.285], [-0.52, 0.047, 13.285], [-14.726, -2.872, 13.285], [-10.151, -3.289, 13.285], [-14.608, -2.883, 9.866], [-10.033, -3.3, 9.866], [-5.458, -3.717, 9.866], [-9.551, 0.871, 9.866], [-4.977, 0.454, 9.866], [-0.402, 0.037, 9.866], [-3.249, -1.811, 9.866], [-7.342, 2.776, 9.866], [-12.88, -5.147, 9.866], [-8.306, -5.564, 9.866], [-12.399, -0.977, 9.866], [-7.824, -1.394, 9.866], [-12.281, -0.988, 7.011], [-7.706, -1.405, 7.011], [-3.131, -1.822, 7.011], [-7.224, 2.766, 7.011], [-12.762, -5.158, 7.011], [-8.187, -5.575, 7.011], [-0.922, 0.084, 7.0], [-15.128, -2.835, 7.0], [-10.553, -3.252, 7.0], [-5.978, -3.669, 7.0], [-10.072, 0.918, 7.0], [-5.497, 0.501, 7.0]]}, "structure_after_dft": {"cell_A": [[-8.668, 5.004, 0.0], [-10.113, -7.507, 0.0], [0.0, 0.0, 33.573]], "symbols": ["Mo", "N", "Si", "N", "N", "Si", "N", "Mo", "N", "Si", "N", "N", "Si", "N", "Mo", "N", "Si", "N", "N", "Si", "N", "Mo", "N", "Si", "N", "N", "Si", "N", "Mo", "N", "Si", "N", "N", "Si", "N", "Mo", "N", "Si", "N", "N", "Si", "N", "Mo", "N", "Si", "N", "N", "Si", "N", "Mo", "N", "Si", "N", "N", "Si", "N", "Mo", "N", "Si", "N", "N", "Si", "N", "Mo", "N", "Si", "N", "N", "Si", "N", "Mo", "N", "Si", "N", "N", "Si", "N", "Mo", "N", "Si", "N", "N", "Si", "N", "Mo", "N", "Si", "N", "N", "Si", "N", "Mo", "N", "Si", "N", "N", "Si", "N", "Mo", "N", "Si", "N", "N", "Si", "N", "Mo", "N", "Si", "N", "N", "Si", "N", "Sb", "Sb", "Sb", "Sb", "Sb", "Sb", "Sb", "Sb", "Sb", "Sb", "Sb", "Sb", "Sb", "Sb", "Sb", "Sb", "Sb", "Sb", "Sb", "Sb", "Sb", "Sb", "Sb", "Sb", "Sb", "Sb", "Sb", "Sb", "Sb", "Sb", "Sb", "Sb", "Sb", "Sb", "Sb", "Sb", "Sb", "Sb", "Sb", "Sb", "Sb", "Sb", "Sb", "Sb", "Sb", "Sb", "Sb", "Sb"], "positions_A": [[-34.458, -4.879, 23.098], [-34.458, -3.212, 24.343], [-34.459, -3.212, 26.078], [-33.014, -4.047, 26.574], [-34.458, -3.211, 21.854], [-34.457, -3.209, 20.119], [-33.012, -4.042, 19.626], [-30.124, -7.382, 23.1], [-30.124, -5.714, 24.344], [-30.125, -5.714, 26.079], [-28.68, -6.548, 26.574], [-30.123, -5.714, 21.856], [-30.123, -5.713, 20.123], [-28.678, -6.549, 19.632], [-31.569, -4.88, 23.099], [-31.569, -3.212, 24.343], [-31.57, -3.212, 26.078], [-30.125, -4.046, 26.574], [-31.568, -3.211, 21.856], [-31.567, -3.21, 20.122], [-30.122, -4.045, 19.629], [-33.013, -2.377, 23.098], [-33.014, -0.71, 24.343], [-33.014, -0.71, 26.078], [-31.57, -1.544, 26.574], [-33.013, -0.708, 21.852], [-33.012, -0.708, 20.117], [-31.565, -1.542, 19.628], [-27.235, -7.382, 23.1], [-27.234, -5.714, 24.344], [-27.235, -5.714, 26.078], [-25.791, -6.549, 26.574], [-27.235, -5.713, 21.856], [-27.234, -5.713, 20.123], [-25.791, -6.546, 19.624], [-28.679, -4.88, 23.101], [-28.68, -3.212, 24.344], [-28.68, -3.212, 26.079], [-27.235, -4.046, 26.574], [-28.679, -3.212, 21.857], [-28.679, -3.211, 20.125], [-27.236, -4.045, 19.629], [-30.124, -2.377, 23.1], [-30.124, -0.709, 24.344], [-30.125, -0.71, 26.079], [-28.68, -1.544, 26.574], [-30.124, -0.709, 21.858], [-30.123, -0.708, 20.125], [-28.679, -1.543, 19.633], [-25.79, -4.879, 23.098], [-25.79, -3.212, 24.343], [-25.791, -3.212, 26.078], [-24.346, -4.047, 26.573], [-25.79, -3.211, 21.853], [-25.788, -3.21, 20.118], [-24.343, -4.044, 19.622], [-27.234, -2.378, 23.1], [-27.235, -0.71, 24.344], [-27.236, -0.71, 26.079], [-25.791, -1.544, 26.574], [-27.234, -0.709, 21.856], [-27.233, -0.709, 20.123], [-25.79, -1.542, 19.623], [-28.679, 0.125, 23.1], [-28.68, 1.793, 24.344], [-28.68, 1.792, 26.079], [-27.235, 0.958, 26.574], [-28.679, 1.793, 21.856], [-28.678, 1.794, 20.122], [-27.234, 0.959, 19.627], [-22.901, -4.88, 23.099], [-22.901, -3.212, 24.343], [-22.902, -3.212, 26.078], [-21.457, -4.046, 26.574], [-22.901, -3.211, 21.856], [-22.9, -3.21, 20.123], [-21.455, -4.044, 19.63], [-24.346, -2.377, 23.099], [-24.346, -0.71, 24.343], [-24.346, -0.71, 26.078], [-22.902, -1.544, 26.574], [-24.346, -0.709, 21.854], [-24.345, -0.708, 20.12], [-22.898, -1.542, 19.631], [-25.79, 0.125, 23.1], [-25.79, 1.792, 24.343], [-25.791, 1.792, 26.078], [-24.346, 0.958, 26.574], [-25.79, 1.793, 21.855], [-25.789, 1.793, 20.121], [-24.345, 0.96, 19.625], [-21.456, -2.377, 23.1], [-21.457, -0.71, 24.344], [-21.457, -0.71, 26.078], [-20.012, -1.544, 26.574], [-21.455, -0.708, 21.856], [-21.454, -0.707, 20.123], [-20.011, -1.542, 19.628], [-22.901, 0.125, 23.099], [-22.902, 1.793, 24.343], [-22.902, 1.792, 26.078], [-21.457, 0.958, 26.574], [-22.9, 1.794, 21.854], [-22.9, 1.795, 20.119], [-21.455, 0.961, 19.628], [-18.567, -2.378, 23.1], [-18.567, -0.71, 24.344], [-18.568, -0.71, 26.079], [-17.123, -1.544, 26.574], [-18.567, -0.71, 21.857], [-18.566, -0.71, 20.124], [-17.122, -1.544, 19.628], [-9.321, 0.869, 16.081], [-4.75, 0.45, 16.085], [-0.173, 0.035, 16.085], [-14.377, -2.888, 16.087], [-9.806, -3.297, 16.083], [-5.233, -3.718, 16.088], [-8.144, -5.599, 16.057], [-12.238, -1.013, 16.054], [-7.658, -1.431, 16.057], [-3.087, -1.85, 16.053], [-7.178, 2.741, 16.058], [-12.716, -5.188, 16.056], [-6.822, 2.729, 13.154], [-12.36, -5.195, 13.154], [-7.785, -5.612, 13.154], [-11.878, -1.024, 13.154], [-7.304, -1.441, 13.154], [-2.729, -1.858, 13.154], [-5.576, -3.706, 13.156], [-9.67, 0.882, 13.156], [-5.095, 0.464, 13.156], [-0.52, 0.047, 13.156], [-14.726, -2.872, 13.156], [-10.151, -3.289, 13.156], [-14.608, -2.883, 9.927], [-10.033, -3.3, 9.927], [-5.458, -3.717, 9.927], [-9.551, 0.871, 9.927], [-4.977, 0.454, 9.927], [-0.402, 0.037, 9.927], [-3.249, -1.811, 9.903], [-7.342, 2.776, 9.903], [-12.88, -5.147, 9.903], [-8.306, -5.564, 9.903], [-12.399, -0.977, 9.903], [-7.824, -1.394, 9.903], [-12.281, -0.988, 6.997], [-7.706, -1.405, 6.997], [-3.131, -1.822, 6.997], [-7.224, 2.766, 6.997], [-12.762, -5.158, 6.997], [-8.187, -5.575, 6.997], [-0.922, 0.084, 6.987], [-15.128, -2.835, 6.987], [-10.553, -3.252, 6.987], [-5.978, -3.669, 6.987], [-10.072, 0.918, 6.987], [-5.497, 0.501, 6.987]]}}, {"contact_thickness": "10 planes", "contact_strains": [0.0168, -0.033], "area_A2": 115.67, "weight": 0.5, "values": {"electron_barrier_eV": 0.506, "hole_barrier_eV": 1.871, "work_function_of_slab_underside_eV": 4.27, "vacuum_level_change_on_adding_sheet_eV": -0.276, "rigid_work_of_separation_J_per_m2": 0.313, "spacing_between_outer_planes_A": 3.533}, "largest_force_eV_per_A": 0.02, "structure_from_learned_potential": {"cell_A": [[-8.668, 5.004, 0.0], [-10.113, -7.507, 0.0], [0.0, 0.0, 36.723]], "symbols": ["Mo", "N", "Si", "N", "N", "Si", "N", "Mo", "N", "Si", "N", "N", "Si", "N", "Mo", "N", "Si", "N", "N", "Si", "N", "Mo", "N", "Si", "N", "N", "Si", "N", "Mo", "N", "Si", "N", "N", "Si", "N", "Mo", "N", "Si", "N", "N", "Si", "N", "Mo", "N", "Si", "N", "N", "Si", "N", "Mo", "N", "Si", "N", "N", "Si", "N", "Mo", "N", "Si", "N", "N", "Si", "N", "Mo", "N", "Si", "N", "N", "Si", "N", "Mo", "N", "Si", "N", "N", "Si", "N", "Mo", "N", "Si", "N", "N", "Si", "N", "Mo", "N", "Si", "N", "N", "Si", "N", "Mo", "N", "Si", "N", "N", "Si", "N", "Mo", "N", "Si", "N", "N", "Si", "N", "Mo", "N", "Si", "N", "N", "Si", "N", "Sb", "Sb", "Sb", "Sb", "Sb", "Sb", "Sb", "Sb", "Sb", "Sb", "Sb", "Sb", "Sb", "Sb", "Sb", "Sb", "Sb", "Sb", "Sb", "Sb", "Sb", "Sb", "Sb", "Sb", "Sb", "Sb", "Sb", "Sb", "Sb", "Sb", "Sb", "Sb", "Sb", "Sb", "Sb", "Sb", "Sb", "Sb", "Sb", "Sb", "Sb", "Sb", "Sb", "Sb", "Sb", "Sb", "Sb", "Sb", "Sb", "Sb", "Sb", "Sb", "Sb", "Sb", "Sb", "Sb", "Sb", "Sb", "Sb", "Sb"], "positions_A": [[-34.45, -4.869, 26.221], [-34.451, -3.2, 27.482], [-34.45, -3.201, 29.217], [-33.006, -4.035, 29.722], [-34.451, -3.199, 24.958], [-34.449, -3.198, 23.228], [-33.004, -4.031, 22.724], [-30.116, -7.371, 26.223], [-30.117, -5.702, 27.483], [-30.117, -5.703, 29.218], [-28.671, -6.537, 29.723], [-30.116, -5.702, 24.961], [-30.114, -5.702, 23.232], [-28.67, -6.538, 22.729], [-31.562, -4.869, 26.222], [-31.562, -3.2, 27.482], [-31.561, -3.201, 29.217], [-30.116, -4.034, 29.722], [-31.561, -3.199, 24.96], [-31.558, -3.2, 23.23], [-30.113, -4.034, 22.728], [-33.006, -2.366, 26.221], [-33.006, -0.698, 27.482], [-33.006, -0.699, 29.216], [-31.561, -1.532, 29.722], [-33.006, -0.697, 24.956], [-33.005, -0.698, 23.224], [-31.558, -1.531, 22.726], [-27.226, -7.371, 26.223], [-27.227, -5.702, 27.483], [-27.227, -5.703, 29.217], [-25.782, -6.537, 29.722], [-27.228, -5.701, 24.961], [-27.225, -5.702, 23.232], [-25.784, -6.535, 22.725], [-28.672, -4.869, 26.224], [-28.672, -3.2, 27.483], [-28.672, -3.201, 29.218], [-27.227, -4.034, 29.722], [-28.672, -3.199, 24.962], [-28.671, -3.199, 23.234], [-27.228, -4.034, 22.726], [-30.117, -2.367, 26.223], [-30.118, -0.698, 27.483], [-30.117, -0.699, 29.217], [-28.672, -1.532, 29.722], [-30.117, -0.697, 24.962], [-30.115, -0.696, 23.234], [-28.672, -1.531, 22.728], [-25.782, -4.869, 26.221], [-25.783, -3.2, 27.482], [-25.783, -3.201, 29.217], [-24.338, -4.035, 29.722], [-25.783, -3.2, 24.957], [-25.78, -3.2, 23.226], [-24.335, -4.034, 22.721], [-27.226, -2.367, 26.222], [-27.227, -0.698, 27.482], [-27.227, -0.699, 29.217], [-25.782, -1.532, 29.722], [-27.227, -0.698, 24.96], [-27.225, -0.699, 23.23], [-25.782, -1.532, 22.722], [-28.671, 0.135, 26.223], [-28.673, 1.804, 27.483], [-28.672, 1.803, 29.218], [-27.227, 0.97, 29.722], [-28.672, 1.804, 24.961], [-28.669, 1.805, 23.23], [-27.225, 0.969, 22.727], [-22.894, -4.869, 26.221], [-22.894, -3.2, 27.482], [-22.893, -3.201, 29.216], [-21.448, -4.034, 29.722], [-22.894, -3.199, 24.958], [-22.893, -3.199, 23.229], [-21.447, -4.032, 22.726], [-24.338, -2.367, 26.22], [-24.339, -0.698, 27.481], [-24.338, -0.699, 29.216], [-22.893, -1.532, 29.722], [-24.339, -0.698, 24.957], [-24.338, -0.698, 23.227], [-22.89, -1.53, 22.726], [-25.782, 0.135, 26.222], [-25.783, 1.804, 27.482], [-25.782, 1.803, 29.217], [-24.338, 0.97, 29.722], [-25.783, 1.805, 24.96], [-25.78, 1.803, 23.232], [-24.337, 0.97, 22.726], [-21.449, -2.367, 26.222], [-21.45, -0.698, 27.482], [-21.449, -0.699, 29.217], [-20.004, -1.532, 29.722], [-21.449, -0.696, 24.96], [-21.445, -0.696, 23.23], [-20.001, -1.531, 22.73], [-22.893, 0.136, 26.221], [-22.894, 1.804, 27.482], [-22.894, 1.803, 29.217], [-21.448, 0.97, 29.722], [-22.893, 1.806, 24.957], [-22.893, 1.806, 23.226], [-21.446, 0.973, 22.726], [-18.559, -2.368, 26.223], [-18.56, -0.698, 27.483], [-18.56, -0.699, 29.218], [-17.114, -1.532, 29.722], [-18.559, -0.698, 24.963], [-18.558, -0.7, 23.235], [-17.114, -1.533, 22.726], [-9.323, 0.867, 19.277], [-4.745, 0.449, 19.281], [-0.174, 0.031, 19.28], [-14.374, -2.888, 19.277], [-9.808, -3.3, 19.284], [-5.234, -3.713, 19.279], [-8.115, -5.604, 19.244], [-12.209, -1.011, 19.24], [-7.632, -1.432, 19.245], [-3.055, -1.856, 19.244], [-7.148, 2.737, 19.245], [-12.686, -5.19, 19.236], [-6.822, 2.729, 16.317], [-12.36, -5.195, 16.317], [-7.785, -5.612, 16.317], [-11.878, -1.024, 16.317], [-7.304, -1.441, 16.317], [-2.729, -1.858, 16.317], [-5.576, -3.706, 16.327], [-9.67, 0.882, 16.327], [-5.095, 0.464, 16.327], [-0.52, 0.047, 16.327], [-14.726, -2.872, 16.327], [-10.151, -3.289, 16.327], [-14.608, -2.883, 13.168], [-10.033, -3.3, 13.168], [-5.458, -3.717, 13.168], [-9.551, 0.871, 13.168], [-4.977, 0.454, 13.168], [-0.402, 0.037, 13.168], [-3.249, -1.811, 13.111], [-7.342, 2.776, 13.111], [-12.88, -5.147, 13.111], [-8.306, -5.564, 13.111], [-12.399, -0.977, 13.111], [-7.824, -1.394, 13.111], [-12.281, -0.988, 9.978], [-7.706, -1.405, 9.978], [-3.131, -1.822, 9.978], [-7.224, 2.766, 9.978], [-12.762, -5.158, 9.978], [-8.187, -5.575, 9.978], [-0.922, 0.084, 9.989], [-15.128, -2.835, 9.989], [-10.553, -3.252, 9.989], [-5.978, -3.669, 9.989], [-10.072, 0.918, 9.989], [-5.497, 0.501, 9.989], [-9.953, 0.907, 7.057], [-5.379, 0.49, 7.057], [-0.804, 0.073, 7.057], [-15.01, -2.846, 7.057], [-10.435, -3.263, 7.057], [-5.86, -3.68, 7.057], [-8.708, -5.528, 7.0], [-12.801, -0.94, 7.0], [-8.226, -1.357, 7.0], [-3.651, -1.774, 7.0], [-7.744, 2.813, 7.0], [-13.282, -5.11, 7.0]]}, "structure_after_dft": {"cell_A": [[-8.668, 5.004, 0.0], [-10.113, -7.507, 0.0], [0.0, 0.0, 36.723]], "symbols": ["Mo", "N", "Si", "N", "N", "Si", "N", "Mo", "N", "Si", "N", "N", "Si", "N", "Mo", "N", "Si", "N", "N", "Si", "N", "Mo", "N", "Si", "N", "N", "Si", "N", "Mo", "N", "Si", "N", "N", "Si", "N", "Mo", "N", "Si", "N", "N", "Si", "N", "Mo", "N", "Si", "N", "N", "Si", "N", "Mo", "N", "Si", "N", "N", "Si", "N", "Mo", "N", "Si", "N", "N", "Si", "N", "Mo", "N", "Si", "N", "N", "Si", "N", "Mo", "N", "Si", "N", "N", "Si", "N", "Mo", "N", "Si", "N", "N", "Si", "N", "Mo", "N", "Si", "N", "N", "Si", "N", "Mo", "N", "Si", "N", "N", "Si", "N", "Mo", "N", "Si", "N", "N", "Si", "N", "Mo", "N", "Si", "N", "N", "Si", "N", "Sb", "Sb", "Sb", "Sb", "Sb", "Sb", "Sb", "Sb", "Sb", "Sb", "Sb", "Sb", "Sb", "Sb", "Sb", "Sb", "Sb", "Sb", "Sb", "Sb", "Sb", "Sb", "Sb", "Sb", "Sb", "Sb", "Sb", "Sb", "Sb", "Sb", "Sb", "Sb", "Sb", "Sb", "Sb", "Sb", "Sb", "Sb", "Sb", "Sb", "Sb", "Sb", "Sb", "Sb", "Sb", "Sb", "Sb", "Sb", "Sb", "Sb", "Sb", "Sb", "Sb", "Sb", "Sb", "Sb", "Sb", "Sb", "Sb", "Sb"], "positions_A": [[-34.458, -4.877, 26.234], [-34.458, -3.209, 27.478], [-34.459, -3.21, 29.213], [-33.014, -4.044, 29.709], [-34.459, -3.208, 24.989], [-34.458, -3.208, 23.254], [-33.013, -4.04, 22.761], [-30.124, -7.38, 26.236], [-30.125, -5.712, 27.48], [-30.125, -5.712, 29.214], [-28.68, -6.546, 29.71], [-30.124, -5.711, 24.992], [-30.123, -5.711, 23.258], [-28.679, -6.547, 22.767], [-31.569, -4.877, 26.235], [-31.57, -3.209, 27.479], [-31.57, -3.21, 29.214], [-30.125, -4.044, 29.71], [-31.568, -3.209, 24.991], [-31.568, -3.208, 23.257], [-30.123, -4.043, 22.763], [-33.014, -2.375, 26.234], [-33.014, -0.707, 27.478], [-33.014, -0.708, 29.213], [-31.57, -1.542, 29.71], [-33.014, -0.706, 24.988], [-33.013, -0.706, 23.252], [-31.566, -1.54, 22.764], [-27.235, -7.38, 26.235], [-27.235, -5.712, 27.479], [-27.236, -5.712, 29.214], [-25.791, -6.546, 29.709], [-27.235, -5.711, 24.991], [-27.234, -5.711, 23.258], [-25.791, -6.544, 22.759], [-28.68, -4.878, 26.236], [-28.68, -3.21, 27.48], [-28.68, -3.21, 29.214], [-27.236, -4.044, 29.71], [-28.68, -3.21, 24.992], [-28.68, -3.209, 23.26], [-27.236, -4.043, 22.764], [-30.125, -2.375, 26.236], [-30.125, -0.707, 27.48], [-30.125, -0.708, 29.214], [-28.68, -1.542, 29.71], [-30.124, -0.706, 24.993], [-30.124, -0.706, 23.26], [-28.68, -1.541, 22.769], [-25.79, -4.877, 26.234], [-25.79, -3.21, 27.478], [-25.791, -3.21, 29.213], [-24.347, -4.044, 29.709], [-25.79, -3.209, 24.988], [-25.789, -3.208, 23.253], [-24.344, -4.042, 22.758], [-27.235, -2.375, 26.235], [-27.235, -0.708, 27.479], [-27.236, -0.708, 29.214], [-25.791, -1.542, 29.709], [-27.234, -0.707, 24.991], [-27.234, -0.707, 23.258], [-25.79, -1.541, 22.758], [-28.68, 0.127, 26.236], [-28.68, 1.795, 27.479], [-28.68, 1.795, 29.214], [-27.236, 0.96, 29.71], [-28.679, 1.795, 24.991], [-28.679, 1.796, 23.257], [-27.235, 0.96, 22.763], [-22.902, -4.877, 26.235], [-22.902, -3.209, 27.479], [-22.902, -3.21, 29.214], [-21.457, -4.044, 29.71], [-22.901, -3.209, 24.991], [-22.901, -3.208, 23.257], [-21.456, -4.042, 22.765], [-24.346, -2.375, 26.234], [-24.346, -0.707, 27.478], [-24.346, -0.708, 29.213], [-22.902, -1.542, 29.71], [-24.346, -0.707, 24.989], [-24.346, -0.706, 23.255], [-22.899, -1.539, 22.766], [-25.79, 0.127, 26.235], [-25.79, 1.795, 27.479], [-25.791, 1.794, 29.214], [-24.346, 0.96, 29.709], [-25.791, 1.795, 24.99], [-25.79, 1.795, 23.256], [-24.346, 0.961, 22.76], [-21.457, -2.375, 26.235], [-21.457, -0.707, 27.479], [-21.457, -0.708, 29.214], [-20.013, -1.542, 29.71], [-21.456, -0.706, 24.991], [-21.455, -0.705, 23.258], [-20.012, -1.54, 22.764], [-22.902, 0.127, 26.234], [-22.902, 1.795, 27.478], [-22.902, 1.794, 29.213], [-21.458, 0.96, 29.71], [-22.901, 1.796, 24.989], [-22.901, 1.797, 23.254], [-21.455, 0.963, 22.763], [-18.567, -2.376, 26.236], [-18.567, -0.708, 27.48], [-18.568, -0.708, 29.214], [-17.123, -1.542, 29.71], [-18.567, -0.708, 24.992], [-18.567, -0.708, 23.259], [-17.123, -1.542, 22.762], [-9.311, 0.872, 19.225], [-4.739, 0.452, 19.23], [-0.162, 0.037, 19.23], [-14.367, -2.886, 19.234], [-9.796, -3.295, 19.227], [-5.221, -3.716, 19.234], [-8.13, -5.59, 19.173], [-12.224, -1.005, 19.171], [-7.645, -1.422, 19.173], [-3.072, -1.842, 19.169], [-7.164, 2.75, 19.173], [-12.703, -5.179, 19.171], [-6.822, 2.729, 16.262], [-12.36, -5.195, 16.262], [-7.785, -5.612, 16.262], [-11.878, -1.024, 16.262], [-7.304, -1.441, 16.262], [-2.729, -1.858, 16.262], [-5.576, -3.706, 16.288], [-9.67, 0.882, 16.288], [-5.095, 0.464, 16.288], [-0.52, 0.047, 16.288], [-14.726, -2.872, 16.288], [-10.151, -3.289, 16.288], [-14.608, -2.883, 13.163], [-10.033, -3.3, 13.163], [-5.458, -3.717, 13.163], [-9.551, 0.871, 13.163], [-4.977, 0.454, 13.163], [-0.402, 0.037, 13.163], [-3.249, -1.811, 13.067], [-7.342, 2.776, 13.067], [-12.88, -5.147, 13.067], [-8.306, -5.564, 13.067], [-12.399, -0.977, 13.067], [-7.824, -1.394, 13.067], [-12.281, -0.988, 9.95], [-7.706, -1.405, 9.95], [-3.131, -1.822, 9.95], [-7.224, 2.766, 9.95], [-12.762, -5.158, 9.95], [-8.187, -5.575, 9.95], [-0.922, 0.084, 9.995], [-15.128, -2.835, 9.995], [-10.553, -3.252, 9.995], [-5.978, -3.669, 9.995], [-10.072, 0.918, 9.995], [-5.497, 0.501, 9.995], [-9.953, 0.907, 7.09], [-5.379, 0.49, 7.09], [-0.804, 0.073, 7.09], [-15.01, -2.846, 7.09], [-10.435, -3.263, 7.09], [-5.86, -3.68, 7.09], [-8.708, -5.528, 6.983], [-12.801, -0.94, 6.983], [-8.226, -1.357, 6.983], [-3.651, -1.774, 6.983], [-7.744, 2.813, 6.983], [-13.282, -5.11, 6.983]]}}], "run_times": ["starting structure from the learned potential PET-MAD, 2 runs (160 to 172 atoms): 94 to 108 s each on 16 vCPUs (AMD EPYC).", "r²SCAN+rVV10 relaxation in our DFT code, 2 runs (160 to 172 atoms): 371 to 462 s each on 60 vCPUs (AMD EPYC).", "r²SCAN+rVV10 single point in our DFT code, 2 runs (160 to 172 atoms): 299 to 367 s each on 60 vCPUs (AMD EPYC).", "r²SCAN+rVV10 single points on the whole and its two parts in our DFT code (160 atoms): 146 s on 60 vCPUs (AMD EPYC).", "r²SCAN+rVV10 single points on the whole and its two parts in our DFT code (172 atoms): 231 s on 60 vCPUs (AMD EPYC)."]}